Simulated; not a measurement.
{"formula": "Tl3PbCd2F9", "space_group": "P-3m1", "property": "effective masses", "method": {"name": "r²SCAN without spin–orbit coupling or phonons, as the bare bands' conductivity masses, averaged over each edge's carriers at 300 K", "program": "The DFT code and BoltzTraP2 26.3.1", "known_error": "Without spin–orbit coupling, masses in compounds of Tl, Pb, Bi, Po or At can be far off, and in our tests on two lead chalcogenides were about four times the measured ones or more."}, "notes": ["A carrier's mass is the harmonic mean over directions.", "The distance to the next band is the least at one k-point, among the states within 0.1 eV of the edge.", "Spin–orbit coupling on its heavy atoms can change the masses markedly.", "Coordinates of k are in the reciprocal axes of the conventional cell.", "The remaining notes are on the crystal's structure and ground state.", "Without spin–orbit coupling, the gap in r²SCAN of a halide of Tl or Pb is typically about 10% too narrow.", "With spin–orbit coupling a gap in r²SCAN is usually too narrow, so it needn't be nearer the real one than the gap without."], "values": {"electron_mass_mₑ": 1.1, "electron_masses_by_direction_mₑ": {"in the ab plane": 1.4, "along c": 0.87}, "electron_density_of_states_mass_mₑ": 3.1, "effective_density_of_conduction_states_at_300_K_per_cm3": 1.4e+20, "conduction_bottom_at": "near k = (0.34, 0.31, 0.5)", "distance_to_the_next_conduction_band_eV": 0.0, "hole_mass_mₑ": 1.6, "hole_masses_by_direction_mₑ": {"in the ab plane": 1.6, "along c": 1.6}, "hole_density_of_states_mass_mₑ": 2.3, "effective_density_of_valence_states_at_300_K_per_cm3": 9e+19, "valence_top_at": "near k = (0.34, 0.31, 0.5)", "distance_to_the_next_valence_band_eV": 1.09}, "structure": {"cell": {"a": 6.296, "c": 8.206}, "sites": [["Tl", "1a", 0, 0, 0], ["Tl", "2d", "1/3", "2/3", 0.2665], ["Pb", "1b", 0, 0, 0.5], ["Cd", "2d", "1/3", "2/3", 0.8359], ["F", "3e", 0.5, 0, 0], ["F", "6i", 0.1629, 0.8371, 0.6989]], "relaxed_in": "r²SCAN", "starting_structure": "a calculated one from the Alexandria database"}, "ground_state": {"method": "r²SCAN", "program": "dft", "energy_above_hull_meV_per_atom": 40, "magnetic_order": "none"}, "run_times": {"this_property": ["r²SCAN single point with band energies, 3 runs (15 atoms, 36 k-points): from 10 s (bands at 31 k-points) to 14 s (bands at 15 k-points) on 4 vCPUs (Intel Xeon), summing to 35 s.", "r²SCAN single point with band energies, 4 runs (15 atoms, 36 k-points): from 10 s (bands at 141 k-points) to 23 s (bands at 320 k-points) on 16 vCPUs, summing to 66 s.", "BoltzTraP2, band interpolation and Boltzmann transport (15 atoms, 3 bands, 418 irreducible k-points): 11 s on 4 vCPUs (AMD EPYC).", "Together these used 21 vCPU-minutes."]}}